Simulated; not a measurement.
{"formula": "Ca5MnSe6", "space_group": "C2/m", "property": "infrared spectrum", "method": {"name": "r²SCAN+rVV10, from the harmonic vibrations at Γ and the Born charges, with those charges from Berry phases, and with the electronic permittivity in HSE06", "program": "dft", "known_error": "In our tests of r²SCAN on 200 measured infrared and Raman lines of 41 crystals, half of the frequencies were within 1.6% and nine in ten within 7%, soft ones worst, but no intensity was compared with a measurement; none of those tests was on a magnet."}, "notes": ["In our tests HSE06's electronic permittivity was 5% below the measured one in MnO, and 7 to 25% below PBEsol+U's in four oxides.", "By symmetry, the optical modes are 7Ag + 8Bg, seen in Raman spectra alone; and 7Au + 11Bu, seen in infrared spectra alone.", "Only a few kinds of bond are examined in naming a mode's motion, so it may also stretch others.", "The lines are at their harmonic, transverse frequencies. Stability away from Γ wasn't calculated. Intensities are areas, averaged over directions and for a mole of the formula as it's written. A relative one has the largest as 100, and is null where symmetry forbids the line. Brackets give the direction of the field that is absorbed. Only the main shares of the kinetic energy are given.", "The remaining notes are on the crystal's structure and ground state.", "Without a U, the gap in r²SCAN+rVV10 of a compound with moments on an open d shell can be several times too narrow.", "r²SCAN+rVV10 can choose the wrong magnetic order, or give one to a crystal that really has none."], "caution": "Some of these results are doubtful; see the notes after them.", "values": {"infrared_active_lines": 18, "strongest_line_cm-1": 201, "its_intensity_km_per_mol": 750, "total_intensity_km_per_mol": 3641, "highest_polar_longitudinal_frequency_cm-1": 274, "lines": [{"frequency_cm-1": 93, "symmetry": "Bu (⊥ b)", "relative_intensity": 17, "raman_active": false, "kinetic_energy": "Mn 86%", "motion": "stretches Mn–Se antisymmetrically"}, {"frequency_cm-1": 94, "symmetry": "Bg", "relative_intensity": null, "raman_active": true, "kinetic_energy": "Se 95%", "motion": "stretches Mn–Se antisymmetrically"}, {"frequency_cm-1": 96, "symmetry": "Bu (⊥ b)", "relative_intensity": 16, "raman_active": false, "kinetic_energy": "Mn 77%", "motion": "stretches Mn–Se antisymmetrically"}, {"frequency_cm-1": 97, "symmetry": "Au (∥ b)", "relative_intensity": 18, "raman_active": false, "kinetic_energy": "Mn 86%", "motion": "stretches Mn–Se antisymmetrically"}, {"frequency_cm-1": 97, "symmetry": "Ag", "relative_intensity": null, "raman_active": true, "kinetic_energy": "Se 95%", "motion": "stretches Mn–Se antisymmetrically"}, {"frequency_cm-1": 112, "symmetry": "Bg", "relative_intensity": null, "raman_active": true, "kinetic_energy": "Se 71%, Ca 29%"}, {"frequency_cm-1": 113, "symmetry": "Bu (⊥ b)", "relative_intensity": 4, "raman_active": false, "kinetic_energy": "Se 75%, Ca 25%", "motion": "bends MnSe₆ groups"}, {"frequency_cm-1": 118, "symmetry": "Au (∥ b)", "relative_intensity": 13, "raman_active": false, "kinetic_energy": "Se 83%", "motion": "bends MnSe₆ groups"}, {"frequency_cm-1": 119, "symmetry": "Bu (⊥ b)", "relative_intensity": 13, "raman_active": false, "kinetic_energy": "Se 85%", "motion": "bends MnSe₆ groups"}, {"frequency_cm-1": 120, "symmetry": "Bg", "relative_intensity": null, "raman_active": true, "kinetic_energy": "Se 75%, Ca 25%", "motion": "turns MnSe₆ groups"}, {"frequency_cm-1": 121, "symmetry": "Ag", "relative_intensity": null, "raman_active": true, "kinetic_energy": "Se 75%, Ca 25%"}, {"frequency_cm-1": 122, "symmetry": "Bu (⊥ b)", "relative_intensity": 19, "raman_active": false, "kinetic_energy": "Se 76%"}, {"frequency_cm-1": 129, "symmetry": "Bg", "relative_intensity": null, "raman_active": true, "kinetic_energy": "Se 87%", "motion": "turns MnSe₆ groups"}, {"frequency_cm-1": 140, "symmetry": "Ag", "relative_intensity": null, "raman_active": true, "kinetic_energy": "Se 97%", "motion": "stretches Mn–Se symmetrically"}, {"frequency_cm-1": 146, "symmetry": "Ag", "relative_intensity": null, "raman_active": true, "kinetic_energy": "Se 94%"}, {"frequency_cm-1": 146, "symmetry": "Au (∥ b)", "relative_intensity": 7, "raman_active": false, "kinetic_energy": "Se 84%", "motion": "bends MnSe₆ groups"}, {"frequency_cm-1": 152, "symmetry": "Au (∥ b)", "relative_intensity": 1, "raman_active": false, "kinetic_energy": "Se 96%", "motion": "bends MnSe₆ groups"}, {"frequency_cm-1": 155, "symmetry": "Bu (⊥ b)", "relative_intensity": 40, "raman_active": false, "kinetic_energy": "Ca 83%, Se 16%"}, {"frequency_cm-1": 166, "symmetry": "Ag", "relative_intensity": null, "raman_active": true, "kinetic_energy": "Se 95%", "motion": "bends MnSe₆ groups"}, {"frequency_cm-1": 167, "symmetry": "Au (∥ b)", "relative_intensity": 21, "raman_active": false, "kinetic_energy": "Ca 83%, Se 17%"}, {"frequency_cm-1": 169, "symmetry": "Bg", "relative_intensity": null, "raman_active": true, "kinetic_energy": "Ca 82%, Se 18%"}, {"frequency_cm-1": 180, "symmetry": "Bu (⊥ b)", "relative_intensity": 5, "raman_active": false, "kinetic_energy": "Ca 83%, Se 16%"}, {"frequency_cm-1": 187, "symmetry": "Bu (⊥ b)", "relative_intensity": 86, "raman_active": false, "kinetic_energy": "Ca 71%, Se 28%"}, {"frequency_cm-1": 188, "symmetry": "Bg", "relative_intensity": null, "raman_active": true, "kinetic_energy": "Ca 83%, Se 17%"}, {"frequency_cm-1": 200, "symmetry": "Ag", "relative_intensity": null, "raman_active": true, "kinetic_energy": "Ca 68%, Se 32%"}, {"frequency_cm-1": 201, "symmetry": "Au (∥ b)", "relative_intensity": 100, "raman_active": false, "kinetic_energy": "Ca 66%, Se 34%"}, {"frequency_cm-1": 208, "symmetry": "Bu (⊥ b)", "relative_intensity": 85, "raman_active": false, "kinetic_energy": "Ca 66%, Se 34%"}, {"frequency_cm-1": 215, "symmetry": "Bu (⊥ b)", "relative_intensity": 38, "raman_active": false, "kinetic_energy": "Ca 79%, Se 19%"}, {"frequency_cm-1": 216, "symmetry": "Ag", "relative_intensity": null, "raman_active": true, "kinetic_energy": "Ca 89%"}, {"frequency_cm-1": 217, "symmetry": "Bg", "relative_intensity": null, "raman_active": true, "kinetic_energy": "Ca 72%, Se 28%"}, {"frequency_cm-1": 217, "symmetry": "Au (∥ b)", "relative_intensity": 1, "raman_active": false, "kinetic_energy": "Ca 85%"}, {"frequency_cm-1": 222, "symmetry": "Bg", "relative_intensity": null, "raman_active": true, "kinetic_energy": "Ca 91%"}, {"frequency_cm-1": 257, "symmetry": "Bu (⊥ b)", "relative_intensity": 2, "raman_active": false, "kinetic_energy": "Ca 95%"}]}, "structure": {"cell": {"a": 7.141, "b": 12.372, "c": 7.139, "beta": 109.48}, "sites": [["Ca", "2a", 0, 0, 0], ["Ca", "4g", 0, 0.3321, 0], ["Ca", "4h", 0, 0.1663, 0.5], ["Mn", "2d", 0, 0.5, 0.5], ["Se", "4i", 0.2598, 0, 0.742], ["Se", "8j", 0.2421, 0.3389, 0.7432]], "relaxed_in": "r²SCAN+rVV10", "starting_structure": "a calculated one from the Alexandria database"}, "ground_state": {"method": "r²SCAN+rVV10", "program": "dft", "energy_above_hull_meV_per_atom": 33, "magnetic_order": "antiferromagnetic"}, "notes_on_the_results": {"notes": ["The second strongest line, at 187 cm⁻¹, is 86% as strong as the strongest, so a small error could make them change places.", "The Born charges, as means over directions and each element's atoms, are 2.34 for Ca, 2.62 for Mn and −2.39 for Se.", "The remaining notes are on the crystal's structure and ground state.", "The spins lie 7.1 Å or more apart and hardly couple, so they would be paramagnetic at all but the lowest temperatures."]}, "run_times": {"this_property": ["r²SCAN+rVV10 finite-difference Γ-point phonons with their ground state (24 atoms, 30 k-points, spin-polarised): 7.8 min on 16 vCPUs (Intel Xeon).", "r²SCAN+rVV10 single point with Berry-phase polarisation, 21 runs (24 atoms, 48 k-points, spin-polarised): 13 s to 2.3 min each on 16 vCPUs, summing to 20 min.", "HSE06 single point (24 atoms, 12 k-points, spin-polarised): 55 s on 16 vCPUs (AMD EPYC).", "HSE06 DFPT permittivity and Born charges with their ground state (24 atoms, 12 k-points, further k-points of its own for the field's response, spin-polarised): 19 min on 32 vCPUs (AMD EPYC).", "Together these used 18 vCPU-hours."]}}